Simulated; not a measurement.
{"material": "amorphous SiO₂/largely crystalline HfO₂ with an oxide layer of Be", "family": "dipole layers between amorphous silica and largely crystalline hafnia", "design": {"dopant": "Be", "codopant": null, "share": 50}, "added_cations_1e14_per_cm2": {"Be": 7.26}, "method": "Learned potentials made this structure. NEP89 quenched the two films, and PET-MAD relaxed them, and then, with every mass set to 25 u, melted the middle of the stack at 5000 K, held it at 3200 K for 4.5 ps, cooled it to 1400 K in 9 ps and then to 100 K, and relaxed it. r²SCAN at 500 eV (PAW, Γ point, dipole correction) then relaxed it for up to 12 steps, towards 0.12 eV/Å. Atoms tagged 0 stayed where the potentials put them, and those tagged 2 moved as one body. The undoped stacks' and crystalline oxides' values were calculated beforehand in the DFT code, with the same PAW files. A threshold shift is the vacuum step of a blank, which is the same stack with a layer of HfO₂, less this stack's.", "check_against_measurements": "This method missed its check: for six elements, differences between mean shifts were 0.32 V off, where 0.25 was allowed and predicting no change gives 0.44. That supports a large change's direction, and not its size. The other quantities are unchecked. No measured shift was compared for Be.", "limits": "There is no silicon channel, gate metal or fixed charge, and the layer was put at the interface by hand. The potentials have no explicit long-range electrostatics. PET-MAD's energies favour large dipoles more than r²SCAN's do, so it probably exaggerates differences between layers. The slab's free faces can set its gap. The melt's height is fixed by an assumed volume for each oxide, which the added thickness mostly repeats.", "note": "This is one small glass. Its step scatters from glass to glass by 0.6 to 1.2 V, depending on the layer, so only the mean of many is a prediction. A state's shares are as the DFT code divides it among the atoms, and another division would give other shares.", "zero_of_the_shifts": "The blank only adds HfO₂ to HfO₂, which should shift nothing, yet its vacuum step lies 0.26 ± 0.05 V from that of the stack with no layer, for an unknown cause. So the zero of these shifts is unsure by about that much, and those from the blank were mostly more negative than the measured ones.", "threshold_shift_of_all_cells_V": {"mean": 0.151, "standard_error": 0.078, "cells": 127, "mean_from_the_stack_with_no_layer": 0.411}, "r2SCAN": {"vacuum_step_hafnia_less_silica_eV": -2.248, "slab_gap_eV": 3.191, "highest_filled_state_shares": {"Si": 0.04, "O": 0.96, "Hf": 0.0, "Be": 0.0}, "lowest_empty_state_shares": {"Si": 0.0, "O": 0.4, "Hf": 0.6, "Be": 0.0}, "threshold_shift_V": 0.876, "largest_force_left_eV_per_angstrom": 0.096, "dopants": {"Be": {"effective_coordination_number": 3.23, "oxygen_bond_angstrom": 1.581, "share_of_its_oxygens_on_Si": 0.45, "share_of_its_oxygens_on_Hf": 0.6}}, "Si_O_Si_bridges": 43, "oxygens_on_one_Si": 11, "O_O_bonds": 0}, "structure_from_the_learned_potentials": {"cell_angstrom": [10.5, 10.5, 27.0], "elements": "Si Si Si O Si O Si O O O O Si Si Si Si O O Si O Si Si O O Si O Si O O Si O O Si O Si O Si Si O Si Si Si O O O O O O O O Si O O O O Si O O O O O O O O O O O O O O O O O O Hf Hf O O O O O O O O O Hf O O O O O O O O Hf O O O Hf O Hf O O Hf O Hf Hf Hf O O O Hf O O Hf Hf O O Hf O O Hf Hf O O O Hf Hf O O Hf Hf O Hf O O O O Hf Hf O O Hf O O Be O Be Be O Be Be O Be O Be O O O O Be", "tags": "1011110001110111010111011010011010000100011100000101010010010000010101112111121121112221222121112212112211222222221122221121211112112121121212211111111111111111", "positions_angstrom": [[2.831, 6.675, 11.32], [4.583, 10.281, 6.024], [7.163, 6.525, 10.79], [0.277, 9.976, 12.211], [9.017, 7.453, 14.242], [8.512, 3.797, 9.883], [7.96, 3.932, 8.41], [3.571, 0.845, 5.266], [2.392, 4.998, 7.528], [2.265, 0.73, 13.556], [6.001, 6.682, 9.658], [8.574, 3.97, 11.452], [2.43, 1.911, 5.783], [4.835, 2.05, 10.469], [2.963, 2.0, 12.844], [3.454, 1.025, 10.019], [4.439, 0.126, 7.627], [1.1, 4.195, 12.494], [9.932, 1.533, 7.282], [7.781, 1.142, 11.087], [0.322, 8.4, 11.839], [4.24, 7.008, 12.021], [4.771, 2.489, 8.805], [0.84, 0.03, 13.608], [5.055, 3.493, 11.219], [3.667, 1.329, 8.429], [3.036, 6.516, 9.697], [2.744, 3.464, 5.355], [8.448, 7.494, 6.581], [8.067, 6.139, 14.139], [4.903, 6.99, 15.521], [3.612, 7.319, 6.311], [2.059, 5.373, 11.914], [7.721, 10.218, 5.843], [0.664, 5.128, 5.662], [2.115, 6.365, 8.36], [6.062, 6.389, 8.05], [8.139, 2.503, 12.002], [2.249, 4.91, 5.903], [8.604, 1.15, 8.136], [9.87, 1.815, 5.679], [1.832, 2.794, 11.966], [10.142, 8.378, 10.367], [8.576, 6.464, 10.01], [9.361, 3.34, 5.341], [0.924, 1.578, 5.214], [7.606, 2.42, 7.951], [9.434, 7.773, 7.859], [8.337, 8.736, 5.54], [9.834, 7.218, 9.301], [4.711, 6.505, 7.189], [6.257, 1.18, 10.586], [7.852, 10.403, 7.455], [7.936, 0.032, 12.289], [9.651, 4.77, 6.085], [9.295, 4.494, 7.657], [0.618, 6.296, 9.008], [6.132, 10.405, 5.497], [3.072, 6.178, 5.255], [5.604, 9.425, 12.908], [4.128, 8.732, 5.725], [7.008, 7.414, 7.275], [8.808, 6.131, 5.75], [6.715, 4.896, 8.039], [2.352, 7.602, 7.321], [10.028, 7.476, 12.947], [8.712, 0.802, 5.099], [1.841, 7.921, 11.671], [2.51, 1.845, 7.41], [8.747, 0.908, 9.768], [7.248, 5.058, 11.673], [10.045, 4.375, 11.931], [8.54, 1.706, 21.827], [2.856, 6.782, 17.883], [8.294, 10.427, 17.789], [2.32, 7.33, 16.008], [5.599, 4.543, 13.802], [8.51, 3.457, 19.873], [5.024, 3.287, 16.12], [1.002, 9.264, 14.566], [0.856, 8.692, 21.901], [4.408, 8.527, 18.165], [1.008, 4.179, 14.087], [4.348, 5.329, 18.191], [4.665, 5.194, 20.357], [8.544, 8.698, 21.837], [8.508, 10.446, 19.881], [1.773, 5.074, 17.828], [5.785, 3.448, 20.061], [3.295, 1.699, 21.839], [8.513, 6.956, 19.872], [6.976, 1.634, 17.955], [0.54, 6.951, 20.072], [3.412, 3.635, 17.472], [4.126, 1.697, 18.074], [3.318, 4.92, 15.469], [3.296, 8.69, 21.827], [7.254, 6.948, 21.454], [1.494, 0.268, 16.844], [9.92, 5.202, 20.359], [8.266, 2.057, 15.835], [9.658, 5.427, 18.253], [7.249, 3.452, 21.453], [3.261, 6.928, 19.879], [8.514, 7.094, 17.718], [3.146, 10.292, 17.812], [9.92, 8.697, 20.37], [3.255, 10.451, 19.882], [3.256, 3.439, 19.874], [3.294, 5.185, 21.833], [9.921, 1.7, 20.366], [0.854, 1.7, 21.896], [0.851, 5.2, 21.891], [7.252, 10.45, 21.461], [5.75, 8.604, 16.636], [10.1, 3.63, 16.707], [0.533, 3.45, 20.075], [2.005, 10.446, 21.471], [6.105, 8.695, 21.885], [0.534, 10.447, 20.087], [0.176, 1.747, 16.22], [6.532, 5.621, 15.272], [6.1, 5.199, 21.883], [7.148, 8.708, 18.19], [8.541, 5.206, 21.824], [8.32, 3.259, 17.631], [8.19, 0.454, 14.492], [4.336, 1.345, 12.252], [4.489, 10.296, 16.281], [2.004, 6.942, 21.464], [0.668, 8.798, 16.436], [1.981, 2.804, 16.269], [4.664, 1.699, 20.363], [9.727, 8.665, 18.162], [6.102, 1.705, 21.886], [9.704, 1.56, 18.177], [7.022, 10.177, 16.141], [4.672, 8.694, 20.361], [5.747, 1.43, 16.293], [5.78, 10.449, 20.077], [9.556, 10.286, 16.179], [2.005, 3.446, 21.462], [5.786, 6.944, 20.062], [9.725, 7.406, 15.779], [0.32, 4.737, 17.475], [7.212, 7.291, 16.23], [2.218, 3.791, 14.933], [3.42, 6.46, 15.32], [1.888, 8.609, 18.114], [7.191, 9.112, 12.665], [4.428, 3.907, 14.69], [6.875, 7.726, 11.827], [5.756, 4.279, 12.269], [7.324, 4.813, 16.926], [5.325, 0.431, 13.11], [6.204, 1.138, 14.268], [8.14, 8.855, 14.049], [3.379, 2.994, 14.036], [10.252, 1.139, 14.2], [5.279, 8.08, 12.224]]}, "structure_after_r2SCAN": {"cell_angstrom": [10.5, 10.5, 27.0], "elements": "Si Si Si O Si O Si O O O O Si Si Si Si O O Si O Si Si O O Si O Si O O Si O O Si O Si O Si Si O Si Si Si O O O O O O O O Si O O O O Si O O O O O O O O O O O O O O O O O O Hf Hf O O O O O O O O O Hf O O O O O O O O Hf O O O Hf O Hf O O Hf O Hf Hf Hf O O O Hf O O Hf Hf O O Hf O O Hf Hf O O O Hf Hf O O Hf Hf O Hf O O O O Hf Hf O O Hf O O Be O Be Be O Be Be O Be O Be O O O O Be", "tags": "1011110001110111010111011010011010000100011100000101010010010000010101112111121121112221222121112212112211222222221122221121211112112121121212211111111111111111", "positions_angstrom": [[2.812, 6.734, 11.312], [4.583, 10.281, 6.024], [7.159, 6.573, 10.767], [0.286, 10.078, 12.056], [8.96, 7.536, 14.123], [8.492, 3.797, 9.886], [7.96, 3.932, 8.41], [3.571, 0.845, 5.266], [2.392, 4.998, 7.528], [2.233, 0.835, 13.498], [5.988, 6.701, 9.651], [8.545, 4.017, 11.443], [2.43, 1.911, 5.783], [4.797, 2.087, 10.454], [2.941, 2.089, 12.77], [3.429, 1.034, 10.007], [4.439, 0.126, 7.627], [1.061, 4.247, 12.44], [9.932, 1.533, 7.282], [7.769, 1.208, 11.052], [0.316, 8.484, 11.756], [4.212, 7.071, 12.035], [4.771, 2.489, 8.805], [0.805, 0.14, 13.462], [4.991, 3.554, 11.173], [3.667, 1.329, 8.429], [3.031, 6.52, 9.704], [2.744, 3.464, 5.355], [8.448, 7.494, 6.581], [8.011, 6.215, 14.037], [4.789, 7.124, 15.426], [3.612, 7.319, 6.311], [2.027, 5.459, 11.956], [7.721, 10.218, 5.843], [0.664, 5.128, 5.662], [2.115, 6.365, 8.36], [6.062, 6.389, 8.05], [8.138, 2.544, 12.008], [2.249, 4.91, 5.903], [8.604, 1.15, 8.136], [9.87, 1.815, 5.679], [1.82, 2.878, 11.879], [10.144, 8.428, 10.292], [8.582, 6.487, 10.018], [9.361, 3.34, 5.341], [0.924, 1.578, 5.214], [7.606, 2.42, 7.951], [9.434, 7.773, 7.859], [8.337, 8.736, 5.54], [9.842, 7.22, 9.287], [4.711, 6.505, 7.189], [6.238, 1.243, 10.6], [7.852, 10.403, 7.455], [7.922, 0.072, 12.22], [9.651, 4.77, 6.085], [9.295, 4.494, 7.657], [0.62, 6.29, 9.017], [6.132, 10.405, 5.497], [3.072, 6.178, 5.255], [5.579, 9.495, 12.878], [4.128, 8.732, 5.725], [7.008, 7.414, 7.275], [8.808, 6.131, 5.75], [6.715, 4.896, 8.039], [2.352, 7.602, 7.321], [9.991, 7.567, 12.849], [8.712, 0.802, 5.099], [1.836, 7.998, 11.623], [2.51, 1.845, 7.41], [8.746, 0.934, 9.765], [7.214, 5.097, 11.631], [10.017, 4.457, 11.886], [8.484, 1.87, 21.628], [2.882, 6.956, 17.649], [8.244, 10.569, 17.607], [2.212, 7.452, 15.802], [5.536, 4.707, 13.686], [8.454, 3.621, 19.674], [5.063, 3.518, 16.0], [0.908, 9.37, 14.415], [0.799, 8.856, 21.702], [4.364, 8.713, 17.971], [0.94, 4.133, 14.03], [4.353, 5.497, 18.017], [4.608, 5.358, 20.158], [8.487, 8.862, 21.638], [8.451, 10.61, 19.682], [1.77, 5.251, 17.668], [5.728, 3.612, 19.862], [3.238, 1.863, 21.64], [8.457, 7.12, 19.672], [6.943, 1.806, 17.742], [0.484, 7.115, 19.872], [3.392, 3.802, 17.346], [4.098, 1.851, 17.903], [3.251, 5.054, 15.31], [3.24, 8.854, 21.628], [7.198, 7.112, 21.254], [1.42, 0.405, 16.665], [9.864, 5.366, 20.159], [8.276, 2.25, 15.633], [9.67, 5.619, 18.079], [7.192, 3.616, 21.254], [3.205, 7.092, 19.68], [8.432, 7.206, 17.519], [3.085, 10.464, 17.609], [9.864, 8.861, 20.171], [3.198, 10.615, 19.683], [3.199, 3.603, 19.674], [3.238, 5.349, 21.634], [9.864, 1.864, 20.166], [0.797, 1.864, 21.696], [0.794, 5.364, 21.692], [7.195, 10.614, 21.262], [5.698, 8.786, 16.435], [10.099, 3.789, 16.574], [0.476, 3.614, 19.876], [1.949, 10.61, 21.272], [6.048, 8.859, 21.686], [0.477, 10.611, 19.888], [0.143, 1.918, 16.026], [6.452, 5.757, 15.178], [6.043, 5.363, 21.683], [7.078, 8.863, 17.992], [8.484, 5.37, 21.625], [8.3, 3.409, 17.436], [8.167, 0.593, 14.334], [4.3, 1.415, 12.184], [4.421, 10.476, 16.079], [1.947, 7.106, 21.265], [0.602, 8.922, 16.285], [1.985, 2.919, 16.186], [4.607, 1.863, 20.164], [9.658, 8.812, 17.981], [6.045, 1.869, 21.687], [9.657, 1.714, 17.988], [6.963, 10.368, 15.97], [4.616, 8.858, 20.161], [5.689, 1.602, 16.104], [5.723, 10.613, 19.878], [9.489, 10.437, 15.999], [1.948, 3.61, 21.263], [5.73, 7.108, 19.863], [9.665, 7.501, 15.654], [0.316, 4.918, 17.309], [7.131, 7.465, 16.029], [2.198, 3.869, 14.845], [3.32, 6.595, 15.105], [1.863, 8.753, 17.924], [7.163, 9.173, 12.609], [4.388, 4.067, 14.567], [6.848, 7.787, 11.784], [5.707, 4.374, 12.177], [7.364, 5.076, 16.85], [5.316, 0.519, 13.0], [6.172, 1.302, 14.107], [8.103, 8.942, 13.959], [3.376, 3.071, 13.968], [10.216, 1.254, 14.022], [5.259, 8.145, 12.193]]}, "run_times": ["melt and quench of 2 cells with the learned potential PET-MAD, 64 runs (160 atoms): 2,552 to 5,423 s each on 4 vCPUs (AMD EPYC, Intel Xeon).", "r²SCAN relaxation, 127 runs (160 atoms): 100 to 763 s each on 16 vCPUs (AMD EPYC, Intel Xeon).", "HSE06 single point, 4 runs (160 atoms): 381 to 795 s each on 16 vCPUs (AMD EPYC, Intel Xeon)."]}